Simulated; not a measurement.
{"material": "amorphous SiO₂/largely crystalline HfO₂ with an oxide layer of Ce, at 3.6×10¹⁴ cations/cm²", "family": "thinner and thicker dipole layers between amorphous silica and largely crystalline hafnia", "design": {"dopant": "Ce", "codopant": null, "share": 50, "cations": 4}, "added_cations_1e14_per_cm2": {"Ce": 3.63}, "method": "Learned potentials made this structure. NEP89 quenched the two films, and PET-MAD relaxed them, and then, with every mass set to 25 u, melted the middle of the stack at 5000 K, held it at 3200 K for 4.5 ps, cooled it to 1400 K in 9 ps and then to 100 K, and relaxed it. r²SCAN at 500 eV (PAW, Γ point, dipole correction) then relaxed it for up to 12 steps, towards 0.12 eV/Å. Atoms tagged 0 stayed where the potentials put them, and those tagged 2 moved as one body. The undoped stacks' and crystalline oxides' values were calculated beforehand in the DFT code, with the same PAW files. A threshold shift is the vacuum step of a blank, which is the same stack with a layer of HfO₂, less this stack's. The blank's layer has as many cations as this one. What HSE06 adds to the blank is taken from a blank with eight. No cell was tested for whether bonds still join the silica to the hafnia.", "check_against_measurements": "At this dose the method failed its check. With La, Al and Y, mean shifts from the blank were 0.165 V off, where predicting no shift gives 0.166, though the three came out in the measured order. From the stack with no layer, which wasn't the check's zero, they were 0.05 V off. The measured values were interpolated or scaled from other doses, and the other elements and quantities are unchecked at this one. No measured shift was compared for Ce.", "limits": "There is no silicon channel, gate metal or fixed charge, and the layer was put at the interface by hand. The potentials have no explicit long-range electrostatics. PET-MAD's energies favour large dipoles more than r²SCAN's do, so it probably exaggerates differences between layers. The slab's free faces can set its gap. The melt's height is fixed by an assumed volume for each oxide, which the added thickness mostly repeats.", "note": "This is one small glass. Its step scatters from glass to glass by 0.6 to 1.2 V, depending on the layer, so only the mean of many is a prediction. A state's shares are as the DFT code divides it among the atoms, and another division would give other shares.", "zero_of_the_shifts": "The blank only adds HfO₂ to HfO₂, which should shift nothing, yet its vacuum step lies 0.21 ± 0.05 V from that of the stack with no layer, for an unknown cause. So the zero of these shifts is unsure by about that much, and those from the blank were mostly more negative than the measured ones.", "threshold_shift_of_all_cells_V": {"mean": -0.343, "standard_error": 0.061, "cells": 125, "mean_from_the_stack_with_no_layer": -0.133}, "r2SCAN": {"vacuum_step_hafnia_less_silica_eV": -1.409, "slab_gap_eV": 1.329, "highest_filled_state_shares": {"O": 0.95, "Si": 0.0, "Hf": 0.03, "Ce": 0.02}, "lowest_empty_state_shares": {"O": 0.04, "Si": 0.0, "Hf": 0.0, "Ce": 0.95}, "threshold_shift_V": 0.066, "largest_force_left_eV_per_angstrom": 0.07, "dopants": {"Ce": {"effective_coordination_number": 3.75, "oxygen_bond_angstrom": 2.108, "share_of_its_oxygens_on_Si": 0.07, "share_of_its_oxygens_on_Hf": 0.86}}, "Si_O_Si_bridges": 45, "oxygens_on_one_Si": 6, "O_O_bonds": 0}, "structure_from_the_learned_potentials": {"cell_angstrom": [10.5, 10.5, 28.0], "elements": "O O O O O Si Si O Si Si Si O Si Si O O O Si O Si Si O O Si Si Si O O O O O Si O O O O O O O O Si O O O Si O O O O O O O O Si O O O Si Si O Si Si Si O Si O Si O O O O O Hf O O O Hf O Hf O O O O O O O Hf O O O Hf Hf O O O O Hf O O O O O O Hf Hf O Hf O Hf O O Hf O O Hf Hf O O Hf O Hf O Hf O Hf O Hf O O Hf O Hf O O Hf O O O O O O O Hf Hf O O Ce O O Ce O O O O Ce Ce", "tags": "101011000000111100101101001100010011001110100001010111001011010010110110211222221212112212212221212111111112222111222112211211122212121221211211111111111111", "positions_angstrom": [[10.193, 7.75, 11.078], [6.463, 9.793, 5.257], [8.571, 6.232, 12.251], [7.145, 3.904, 5.638], [5.157, 3.901, 13.555], [9.446, 0.771, 9.061], [5.062, 9.721, 6.095], [4.737, 3.018, 6.181], [2.286, 0.317, 6.174], [1.471, 7.931, 7.443], [6.609, 5.971, 8.53], [3.157, 4.156, 7.911], [2.129, 5.333, 11.865], [10.114, 6.76, 12.37], [1.284, 8.109, 9.033], [2.7, 4.001, 12.667], [5.326, 6.929, 8.155], [5.747, 4.28, 6.372], [2.775, 6.733, 12.275], [3.699, 2.698, 7.37], [0.628, 8.817, 10.326], [4.55, 2.684, 11.338], [3.79, 0.089, 5.538], [4.013, 2.986, 12.84], [8.681, 3.822, 6.206], [6.807, 9.943, 8.524], [10.234, 10.102, 9.873], [4.157, 0.333, 10.52], [4.597, 8.189, 5.985], [6.177, 4.528, 7.923], [0.676, 4.201, 8.55], [3.905, 1.862, 10.085], [8.748, 3.639, 7.825], [8.982, 10.395, 5.318], [0.537, 5.4, 12.119], [6.857, 5.924, 10.124], [1.889, 9.407, 6.886], [8.011, 6.479, 7.809], [9.814, 2.193, 9.749], [7.815, 0.638, 9.051], [2.149, 4.008, 9.185], [4.516, 2.015, 8.589], [7.235, 4.05, 11.946], [9.978, 0.842, 7.534], [9.97, 1.032, 5.918], [5.452, 10.163, 7.634], [8.366, 7.775, 5.495], [2.401, 2.527, 9.89], [2.732, 6.909, 7.191], [1.844, 9.147, 11.355], [0.962, 0.732, 5.31], [1.846, 5.563, 14.748], [4.185, 2.225, 19.105], [2.93, 8.343, 12.269], [9.45, 2.54, 5.558], [2.49, 1.681, 7.048], [4.414, 8.574, 11.692], [7.912, 9.303, 5.836], [5.281, 9.821, 11.158], [6.272, 9.338, 9.944], [9.066, 6.73, 6.55], [7.951, 5.249, 11.126], [4.341, 6.862, 6.846], [4.889, 5.607, 5.941], [6.757, 3.764, 13.449], [9.337, 5.275, 5.868], [9.724, 3.672, 9.095], [6.045, 10.409, 12.471], [0.046, 7.358, 6.88], [2.461, 5.123, 10.295], [9.134, 4.669, 10.199], [7.828, 9.237, 7.47], [9.521, 9.463, 21.203], [6.69, 1.951, 18.51], [5.756, 7.073, 14.919], [0.134, 0.713, 20.924], [6.853, 7.712, 22.294], [5.702, 2.462, 22.733], [4.262, 2.461, 21.214], [2.893, 9.454, 22.676], [6.8, 9.939, 18.356], [0.449, 5.963, 22.739], [2.769, 8.805, 13.823], [5.702, 5.966, 22.733], [6.831, 5.931, 19.051], [1.576, 2.896, 18.776], [6.854, 4.213, 22.299], [2.892, 5.957, 22.687], [4.112, 9.646, 19.049], [0.135, 4.211, 20.927], [9.519, 2.463, 21.206], [7.084, 7.916, 18.805], [2.856, 0.711, 20.728], [5.382, 4.211, 20.918], [2.893, 2.453, 22.692], [1.416, 6.762, 17.282], [9.52, 5.963, 21.202], [9.227, 2.588, 19.126], [0.45, 2.46, 22.743], [8.189, 4.242, 17.253], [5.444, 0.18, 15.731], [1.51, 0.509, 15.162], [5.32, 7.65, 17.758], [6.832, 0.316, 14.253], [1.526, 7.469, 15.22], [1.492, 9.015, 18.663], [10.072, 0.22, 15.533], [5.383, 7.709, 20.908], [4.265, 5.959, 21.213], [2.859, 7.699, 20.728], [8.141, 2.466, 22.671], [10.315, 7.934, 17.965], [9.232, 9.365, 19.108], [3.643, 5.943, 19.025], [1.602, 7.708, 22.313], [1.6, 4.208, 22.319], [8.11, 4.213, 20.714], [3.048, 8.584, 16.288], [8.648, 3.117, 15.55], [8.109, 0.717, 20.714], [6.85, 0.713, 22.297], [2.627, 3.837, 16.646], [5.202, 0.626, 18.002], [8.141, 9.463, 22.664], [3.539, 4.019, 18.374], [8.28, 7.519, 17.321], [8.446, 0.766, 18.456], [2.857, 4.2, 20.735], [0.451, 9.46, 22.74], [4.266, 9.459, 21.205], [7.521, 4.603, 14.607], [1.602, 0.709, 22.315], [8.256, 1.296, 16.387], [0.138, 7.713, 20.919], [7.049, 3.979, 18.809], [5.702, 9.463, 22.727], [8.142, 5.966, 22.666], [5.383, 4.228, 17.591], [8.112, 7.71, 20.712], [3.356, 0.774, 17.047], [9.878, 6.119, 19.077], [5.38, 0.713, 20.912], [3.34, 10.369, 15.211], [3.269, 7.839, 18.227], [0.069, 8.712, 16.107], [3.55, 1.805, 13.831], [0.102, 4.318, 18.211], [10.364, 4.126, 16.087], [7.234, 2.269, 13.962], [1.832, 0.674, 18.635], [8.553, 10.02, 14.389], [10.099, 2.141, 14.587], [10.376, 0.648, 17.536], [0.119, 7.452, 13.712], [1.606, 3.503, 14.882], [6.417, 6.113, 16.301]]}, "structure_after_r2SCAN": {"cell_angstrom": [10.5, 10.5, 28.0], "elements": "O O O O O Si Si O Si Si Si O Si Si O O O Si O Si Si O O Si Si Si O O O O O Si O O O O O O O O Si O O O Si O O O O O O O O Si O O O Si Si O Si Si Si O Si O Si O O O O O Hf O O O Hf O Hf O O O O O O O Hf O O O Hf Hf O O O O Hf O O O O O O Hf Hf O Hf O Hf O O Hf O O Hf Hf O O Hf O Hf O Hf O Hf O Hf O O Hf O Hf O O Hf O O O O O O O Hf Hf O O Ce O O Ce O O O O Ce Ce", "tags": "101011000000111100101101001100010011001110100001010111001011010010110110211222221212112212212221212111111112222111222112211211122212121221211211111111111111", "positions_angstrom": [[10.142, 7.75, 10.978], [6.463, 9.793, 5.257], [8.512, 6.266, 12.222], [7.145, 3.904, 5.638], [4.981, 4.054, 13.465], [9.417, 0.798, 9.049], [5.062, 9.721, 6.095], [4.737, 3.018, 6.181], [2.286, 0.317, 6.174], [1.471, 7.931, 7.443], [6.609, 5.971, 8.53], [3.157, 4.156, 7.911], [2.053, 5.418, 11.81], [10.032, 6.836, 12.31], [1.287, 8.124, 9.023], [2.572, 4.066, 12.61], [5.326, 6.929, 8.155], [5.747, 4.28, 6.372], [2.709, 6.809, 12.196], [3.699, 2.698, 7.37], [0.589, 8.844, 10.279], [4.489, 2.745, 11.302], [3.79, 0.089, 5.538], [3.892, 3.07, 12.77], [8.681, 3.822, 6.206], [6.807, 9.943, 8.524], [10.182, 10.115, 9.846], [4.11, 0.354, 10.5], [4.597, 8.189, 5.985], [6.177, 4.528, 7.923], [0.676, 4.201, 8.55], [3.874, 1.877, 10.068], [8.748, 3.639, 7.825], [8.982, 10.395, 5.318], [0.469, 5.467, 12.128], [6.841, 6.002, 10.112], [1.889, 9.407, 6.886], [8.011, 6.479, 7.809], [9.796, 2.21, 9.752], [7.787, 0.674, 9.018], [2.142, 4.018, 9.172], [4.516, 2.015, 8.589], [7.122, 4.112, 11.851], [9.978, 0.842, 7.534], [9.97, 1.032, 5.918], [5.452, 10.163, 7.634], [8.366, 7.775, 5.495], [2.373, 2.536, 9.867], [2.732, 6.909, 7.191], [1.785, 9.207, 11.308], [0.962, 0.732, 5.31], [1.738, 5.814, 14.65], [3.877, 2.496, 18.915], [2.884, 8.413, 12.209], [9.45, 2.54, 5.558], [2.49, 1.681, 7.048], [4.376, 8.604, 11.646], [7.912, 9.303, 5.836], [5.245, 9.859, 11.144], [6.272, 9.376, 9.959], [9.066, 6.73, 6.55], [7.918, 5.289, 11.086], [4.341, 6.862, 6.846], [4.889, 5.607, 5.941], [6.575, 3.918, 13.338], [9.337, 5.275, 5.868], [9.719, 3.686, 9.095], [5.931, 10.51, 12.465], [0.046, 7.358, 6.88], [2.411, 5.165, 10.259], [9.113, 4.693, 10.186], [7.828, 9.237, 7.47], [9.193, 9.75, 21.021], [6.39, 2.224, 18.27], [5.42, 7.24, 14.676], [-0.194, 1.0, 20.742], [6.524, 8.0, 22.112], [5.373, 2.75, 22.551], [3.934, 2.748, 21.032], [2.565, 9.742, 22.494], [6.504, 10.208, 18.239], [0.121, 6.251, 22.557], [2.679, 8.916, 13.74], [5.374, 6.254, 22.551], [6.525, 6.192, 18.849], [1.25, 3.151, 18.663], [6.525, 4.501, 22.117], [2.564, 6.245, 22.505], [3.79, 9.941, 18.872], [-0.194, 4.499, 20.745], [9.19, 2.751, 21.024], [6.771, 8.179, 18.629], [2.528, 0.999, 20.546], [5.054, 4.498, 20.736], [2.565, 2.741, 22.51], [1.132, 6.992, 17.17], [9.192, 6.251, 21.02], [8.919, 2.857, 18.939], [0.121, 2.748, 22.561], [7.921, 4.482, 17.102], [5.226, 0.348, 15.675], [1.276, 0.632, 14.876], [5.036, 7.936, 17.569], [6.674, 0.5, 14.244], [1.336, 7.706, 15.144], [1.193, 9.296, 18.508], [9.874, 0.434, 15.36], [5.055, 7.997, 20.726], [3.936, 6.246, 21.031], [2.531, 7.986, 20.546], [7.812, 2.754, 22.489], [10.028, 8.201, 17.824], [8.962, 9.664, 18.918], [3.371, 6.218, 18.868], [1.273, 7.996, 22.131], [1.272, 4.495, 22.137], [7.781, 4.5, 20.532], [2.782, 8.845, 16.198], [8.397, 3.345, 15.447], [7.781, 1.004, 20.532], [6.522, 1.001, 22.115], [2.295, 4.064, 16.545], [4.922, 0.882, 17.807], [7.812, 9.751, 22.482], [3.279, 4.299, 18.206], [7.98, 7.808, 17.151], [8.153, 1.033, 18.274], [2.529, 4.488, 20.553], [0.122, 9.748, 22.558], [3.938, 9.747, 21.023], [7.305, 4.808, 14.473], [1.274, 0.996, 22.133], [7.954, 1.472, 16.184], [-0.191, 8.001, 20.737], [6.752, 4.244, 18.632], [5.374, 9.75, 22.545], [7.813, 6.254, 22.484], [5.09, 4.508, 17.397], [7.783, 7.998, 20.53], [3.071, 1.063, 16.828], [9.562, 6.381, 18.904], [5.052, 1.0, 20.73], [3.14, 10.6, 15.026], [2.994, 8.116, 18.1], [-0.171, 8.948, 15.981], [3.478, 1.857, 13.728], [-0.171, 4.586, 18.064], [10.089, 4.442, 15.92], [7.036, 2.441, 13.875], [1.574, 0.946, 18.44], [8.388, 10.187, 14.24], [9.892, 2.398, 14.5], [10.114, 0.961, 17.34], [-0.028, 7.61, 13.62], [1.317, 3.783, 14.733], [6.152, 6.401, 16.097]]}, "run_times": ["melt and quench of 2 cells with the learned potential PET-MAD, 64 runs (156 atoms): 2,606 to 5,207 s each on 4 vCPUs (AMD EPYC, Intel Xeon).", "r²SCAN relaxation, 128 runs (156 atoms): 310 to 4,120 s each on 16 vCPUs (AMD EPYC, Intel Xeon).", "HSE06 single point, 4 runs (156 atoms): 414 to 1,351 s each on 16 vCPUs (AMD EPYC)."]}